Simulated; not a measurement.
{"formula": "FeIr2", "space_group": "P-3m1", "property": "electric field gradients and quadrupole couplings", "method": {"name": "r²SCAN", "program": "our DFT code", "known_error": "In our tests on 74 crystals, none a known magnet or with a U, 83 quadrupole couplings lay typically 10% from the measured ones, but small ones can be far off, and in four salts with nearly degenerate d orbitals Fe's Mössbauer splittings were mostly 1.6 to 3 times too large."}, "notes": ["The gradients are for atoms at rest. Vzz is the tensor's principal value of largest size. A coupling is the size of eQVzz/h, for the isotope's tabulated quadrupole moment Q (Stone, IAEA, INDC(NDS)-0833, 2021). The gradients are calculated with harder PAW data than usual, which can change the gradients at elements other than Ir by about a tenth.", "Spin–orbit coupling is left out, which can move the gradients at and beside Ir. In our tests it moved some heavy elements' by next to nothing, and Bi's in Bi₂Se₃ by over half.", "The gradient at Ir is less sure than the known error says. In our repeats of gradients over 0.3 × 10²¹ V/m² that passed our other checks, our DFT code's and VASP's sizes differed by over a quarter at 17 of 48 sites of Ni and 12 of 44 of Ir, against 4% of all others.", "The gradients are those of the magnetic state, whose order, uneven filling of the orbitals or slight distortion can give a site a gradient or an asymmetry that the structure's symmetry forbids. Where it makes a site's atoms differ, the largest is given. An NQR line leaves out the hyperfine field of that order, which would split it.", "The remaining notes are on the crystal's structure and ground state.", "r²SCAN puts the magnetic metals Cr, Fe and Co too low in energy beside many of their compounds, so one that has been made can seem unstable, most of all where that element is among its competing phases.", "r²SCAN can give a metal moments that are too large, or that the real one lacks, and can choose the wrong order."], "caution": "Some of these results are doubtful; see the notes after them.", "structure": {"cell": {"a": 2.701, "c": 6.473}, "sites": [["Fe", "1a", 0, 0, 0], ["Ir", "2d", "1/3", "2/3", 0.322]], "relaxed_in": "r²SCAN", "starting_structure": "a calculated one from the Alexandria database"}, "values": {"sites": {"Fe": {"Vzz_1e21_V_per_m2": -3.82, "asymmetry": 0.0}}}, "ground_state": {"method": "r²SCAN", "program": "our DFT code", "energy_above_hull_meV_per_atom": 95, "magnetic_order": "antiferromagnetic", "kind_of_order_is_decided_in_this_method": false}, "notes_on_the_results": {"notes": ["At Ir, a coarser mesh of k-points changes the gradient by 20%.", "By Löwdin's projections, Ir's d orbitals hold 7.96 electrons, and dxy + dx²−y² − (dxz + dyz)/2 − dz² is −0.17, with z along the axis of Vzz. These counts move charge from anions to cations, so they compare only between sites with like neighbours, and to about 0.03 electron. A positive imbalance makes Vzz more positive, but uneven p orbitals, which aren't counted, often outweigh it.", "At Fe, a coarser mesh of k-points may change the gradient by up to a quarter, or by 0.04 × 10²¹ V/m² where it is small.", "The remaining notes are on the crystal's structure and ground state.", "Another structure of this formula, one from Alexandria in space group C2/m, lies 45 meV per atom below the crystal.", "The magnetic order is undecided, since the lowest states are too close to rank with confidence."]}, "run_times": {"this_property": ["Our DFT code, r²SCAN single point with electric field gradients, 2 runs (6 atoms, spin-polarised, 800 eV cutoff): 37 s (2,304 k-points) and 92 s (6,075 k-points) on 16 vCPUs (AMD EPYC).", "Our DFT code, r²SCAN single point (6 atoms, 3,042 k-points, spin-polarised): 30 s on 16 vCPUs (AMD EPYC).", "Together these used 42 vCPU-minutes."]}}